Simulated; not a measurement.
{"formula": "TlSr(CO3)2", "space_group": "C2/c", "property": "band gap", "method": {"name": "HSE06, without phonons or spin–orbit coupling, but for the values that name the coupling", "program": "dft", "known_error": "In our tests HSE06 closed several narrow gaps, of up to 0.3 eV, and an optical one of 0.75 eV. A zero can also be false where the real crystal has a lower symmetry."}, "notes": ["The calculation keeps the crystal's symmetry, so it could miss a gap that needs orbitals or charges to order, or atoms to pair."], "caution": "The crystal's structure or ground state is in some doubt; see the notes after the results.", "structure": {"cell": {"a": 9.248, "b": 9.704, "c": 6.584, "beta": 110.22}, "sites": [["Tl", "4e", 0, 0.0919, 0.25], ["Sr", "4e", 0, 0.6334, 0.25], ["C", "8f", 0.2602, 0.1602, 0.7667], ["O", "8f", 0.1314, 0.4246, 0.1524], ["O", "8f", 0.1198, 0.1212, 0.6531], ["O", "8f", 0.279, 0.2912, 0.7983]], "relaxed_in": "r²SCAN", "starting_structure": "a calculated one from the Alexandria database"}, "values": {"band_gap_eV": 0.0, "band_gap_with_spin_orbit_eV": 0.0}, "ground_state": {"method": "r²SCAN", "program": "dft", "energy_above_hull_meV_per_atom": 79, "band_gap_eV": 0.0, "band_gap_with_spin_orbit_eV": 0.0, "magnetic_order": "none"}, "notes_on_the_results": {"notes": ["The valence and conduction bands overlap, by at least 0.48 eV.", "When HSE06 is made self-consistent with spin–orbit coupling, any gap is still under 0.05 eV.", "The remaining notes are on the crystal's structure and ground state.", "The crystal's relaxation moved far from the starting structure.", "The ground state's bands, in r²SCAN, touch or overlap only slightly, and that functional can close a real gap."]}, "run_times": {"this_property": ["HSE06 single point with band energies (20 atoms, 60 k-points, bands at 8 k-points): 45 s on 16 vCPUs (Intel Xeon).", "HSE06+SOC single point with band energies (20 atoms, 60 k-points, bands at 1 k-point): 3.0 min on 32 vCPUs (Intel Xeon).", "Together these used 1.8 vCPU-hours."]}}